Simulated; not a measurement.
{"formula": "BaRh2Ge4S6", "space_group": "Pbca", "property": "point defect", "of": {"defect": "Se on S's site", "site": ["S", "8c", 0.1258, 0.2233, 0.8813]}, "method": {"name": "DD-RSH-CAM supercell at one k-point, with the atoms held where r²SCAN left them after a search in PBEsol, and corrected for its size", "program": "VASP 6.6.1, with our DFT code for the band gap and the permittivities, and pydefect 0.10.1 for the correction"}, "notes": ["VASP then ran DD-RSH-CAM on one of the defect's structures and on the perfect cell, with the atoms held. Those are the states that were stable in r²SCAN or might become so, and the hybrid hasn't tested any other charge. The valence-band top is the perfect cell's highest level, moved by r²SCAN's step from its k-point to the true top, and the gap of 2.1 eV is DD-RSH-CAM's by our DFT code. DD-RSH-CAM's share of exact exchange falls from 100% at short range to 10% at long range, which is the inverse of the crystal's electronic permittivity, and is half way between at 0.4 Å. Where a band edge is made of d levels whose shell isn't full, DD-RSH-CAM's gap can be far too wide: by 1 to 3 eV in the monoxides from MnO to NiO (Liu et al., 2020, J. Phys.: Condens. Matter 32, 015502). In our tests it is 0.7 eV too wide in TiO₂, whose shell is empty, and in LiCoO₂, whose cobalt has no moment, it is 6.5 eV where HSE06 gives 4.2.", "An electron that might trap itself beside it wasn't sought. Only the nearest neighbours are listed, so longer bonds may be left out.", "The remaining notes are on the crystal's structure and ground state.", "The gap in r²SCAN is typically 20 to 30% too narrow, by our tests."], "values": {"host_band_gap_eV": 2.1, "stable_charges": [0], "transition_levels": []}, "structure": {"cell": {"a": 5.93, "b": 29.333, "c": 5.989}, "sites": [["Ba", "4a", 0, 0, 0], ["Rh", "8c", 0.0126, 0.2005, 0.4953], ["Ge", "8c", 0.0815, 0.6234, 0.9187], ["Ge", "8c", 0.1101, 0.6841, 0.3799], ["S", "8c", 0.0041, 0.5516, 0.0044], ["S", "8c", 0.0119, 0.1135, 0.9625], ["S", "8c", 0.1258, 0.2233, 0.8813]], "relaxed_in": "r²SCAN", "starting_structure": "a measured one from the Crystallography Open Database"}, "ground_state": {"method": "r²SCAN", "program": "our DFT code", "energy_above_hull_meV_per_atom": 13, "magnetic_order": "none"}, "notes_on_the_results": {"notes": ["Charges from +2 to −2 were calculated, in a supercell of 104 atoms whose images lie 8.4 Å apart. There, at one mean-value k-point, away from Γ, VASP relaxed 17 defect structures with PBEsol, and then, with r²SCAN, the best at each charge that the defect held. A relaxation stops, often at its first step in the second functional, once it is predicted to gain under 4 meV more in the first or 8 meV in the second, and that gain is counted. One that runs out of steps may have up to 50 meV left. The size correction (after Kumagai and Oba) uses a static permittivity of 16.2 to 18.6 by axis. Of three sites it is on the one that is lowest at a charge of 0, by 0.00 and 0.03 eV in PBEsol. Its other charges were started only there, and on another site its levels may differ.", "The defect is neutral at every Fermi level, with no level found in the gap. No positive state was found to be stable in the gap. No negative state was found to be stable in the gap.", "Counting from the valence-band top, the study from r²SCAN's energies, in HSE06's gap of 2.1 eV, has no level in the gap.", "At a charge of 0, it has 1 Ge at 2.41 Å and 3 Rh at 2.49 to 2.54 Å, where S had 1 Ge at 2.31 Å and 3 Rh at 2.43 to 2.50 Å."], "on_the_method": {"known_error": "This sort of defect wasn't checked systematically, but donors' levels deeper than 0.1 eV were 0.4 eV from measured ones on average, and anion vacancies' 0.2 eV."}}, "run_times": {"this_property": ["Our DFT code, r²SCAN DFPT permittivity and Born charges with their ground state (52 atoms, 25 k-points, further k-points of its own for the field's response): 4.6 min on 16 vCPUs (AMD EPYC).", "Our DFT code, RPA@r²SCAN dielectric matrix at one q-point with its ground state (52 atoms, 2 k-points, 4,346 empty bands, 100 eV screening cutoff): 14 min on 16 vCPUs (AMD EPYC).", "Our DFT code, DD-RSH-CAM single point (52 atoms, 9 k-points): 8.9 min on 32 vCPUs (AMD EPYC).", "Our DFT code, DD-RSH-CAM's screened stand-in single point with band energies (52 atoms, 9 k-points, bands at 2 k-points): 8.4 min on 32 vCPUs (AMD EPYC).", "Our DFT code, r²SCAN single point (52 atoms, 18 k-points): 15 s on 16 vCPUs (AMD EPYC).", "Our DFT code, HSE06 single point with band energies (52 atoms, 9 k-points, bands at 2 k-points): 5.7 min on 32 vCPUs (AMD EPYC).", "Our DFT code, r²SCAN single point with band energies (52 atoms, 25 k-points, bands at 4 k-points): 20 s on 16 vCPUs (AMD EPYC).", "Our DFT code, r²SCAN DFPT Γ-point phonons, permittivity and Born charges with their ground state (52 atoms, 25 k-points, further k-points of its own for the field's response): 12 min on 16 vCPUs (AMD EPYC).", "pydefect, finite-size charge corrections, 12 runs: 3 to 4 s each on 4 vCPUs (AMD EPYC), summing to 39 s.", "Its runs, timed or not, include those on the perfect crystal, and the semilocal search for the defect's structures."]}}